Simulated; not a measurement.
{"defect": "a dangling bond on N, backed by three Ga", "passivant": "F", "place": "1.1 Å into the GaN from interface 2, the N face, (000-1), of GaN under SiO₂", "stack": "SiO₂ on the polar faces of GaN", "series": ["one dangling bond's passivants (at H175, a dangling bond on N, backed by three Ga) in a stack of SiO₂ on the polar faces of GaN, by the passivant", "F on the dangling bonds in a stack of SiO₂ on the polar faces of GaN"], "model": "The clean cell has 266 atoms and is 11.5 × 11.5 Å in the plane. It repeats 12 Å of GaN and 13 Å of amorphous SiO₂, with no vacuum. In the plane the GaN has r²SCAN's lattice constant (a = 3.184 Å). The film is one small, fully bonded network of about 2.3 g/cm³, which stands in for the glass. Interface 1 has 12 Ga–O bonds to the film. Interface 2 has seven N–Si and four N–Ga bonds to the film, with four Ga atoms in the film beside it. Both faces' bonding was chosen by counting electrons, to fill every bond and to offset the crystal's polarisation. The cell has one threefold Ga atom and three threefold O atoms. The cell is one of 48 networks that were annealed by switching bonds under a model of springs, with six H atoms on chosen sorts of site. The learned potential PET-MAD relaxed the lowest, and r²SCAN chose among eight for a low energy, a clean gap, a small field in the channel and a usual density. The cell was aged until 47 anneals and pushes with PET-MAD proposed nothing that r²SCAN put 0.01 eV lower. r²SCAN then relaxed its atoms and its period. A real interface has many local structures, and this is only one.", "method": "Plane-wave PAW DFT in our DFT code, with waves that fade out about a cutoff of 510 eV and end at 561, the one k-point (¼, ¼, ¼) and 0.01 eV of Gaussian smearing. The meta-GGA r²SCAN and the screened hybrid HSE06 each relaxed all the atoms, at a fixed lattice. The learned potential PET-MAD, which knows no charge, relaxed 12 starts of the bare defect and 40 with the passivant, and proposed their forms. Rough neutral single points, and then the relaxed states' orbitals, suggested which charges could be stable with the Fermi level between about -1.1 and 4.8 eV on HSE06's scale below. No charge past ±4 was tried, nor past ±2 in a cell that differs from the clean one only by an O atom or an added H. r²SCAN relaxed the likeliest forms, and any that were built by rule, with the charge +1, 0 or −1 when bare and +4, +3, +2, +1, 0, −1 or −2 with the passivant. In each charge that the passivated one held, it also relaxed any new form among the lowest two that another learned potential found from those forms and 32 or more distortions. For the passivated defect that search had two rounds, whose starts and forms are counted together, repeats included. The second had more and other distortions, and handed up to twice as many forms to r²SCAN. HSE06 relaxed the lowest of them, and further starts. Each charge's lowest state was then solved again with a free spin and a search for lower electronic states. A charge counts only if it stays at the defect, and its periodic images are removed by this study's own solution of Komsa and Pasquarello's model for layered dielectrics. The single points are only of the charges that HSE06 holds. So small a cell can't show a shallow level. A layer's band edges are calculated apart, in the same functional on a k-mesh, and lined up by the potential at its inner atoms. They are the bulk material's, and lack a thin layer's confinement, though a monolayer's are those of the lone sheet. A crystal's have r²SCAN's shift from spin–orbit coupling, which nothing else has, and a glass's lie in the tails of its bands. No energy has vibrations or temperature.", "known_errors": "Against 10 measured activation energies of H₂'s reaction with dangling bonds and of the H's loss, with zero-point terms, HSE06 was 0.35 eV off on average (16% of their size). That missed our marks, but beat predicting no change between like cases. The others' mean misses were: HISS 0.36 eV (17%), r²SCAN 0.39 eV (18%). At the Si and Ge of a channel, its barriers counted from H₂ in the gas were on average 0.33 eV too low (21%), and its energies to free an H atom 0.48 eV too high (18%). Some of the measured barriers count from H₂ dissolved in the oxide, which could move that first error by 0.1 eV (6%) either way. Those are all in Si, SiGe, SiC or SiO₂, and no other material's, passivant's or step's energy was checked. r²SCAN's anharmonic X–H stretches were on average 2.6% from 12 measured ones, some of them on free surfaces. That failed our check, as it did no better between like cases than predicting no change. Against 10 measured levels of dangling bonds at Si and SiC under SiO₂, HSE06 was 0.58 eV off on average (28% of the gap). That failed our check, as it did no better between like cases than predicting no change. On Si its +1/0 levels were on average 0.31 eV too low (28%), and its 0/−1 levels 0.13 eV too high (12%). On SiC those of a C adatom over a second-layer C, which may not be the measured centre, were 2.01 eV too high (62%). On the hollow site, which was tried afterwards, its +1/0 level was 0.43 eV too low (13%), and its 0/−1 level 0.92 eV too high (28%). Against 46 measured levels of main-group defects in bulk crystals, placed in the middle of such stacks' channels, HSE06 gave a value for 43, and was 0.13 eV off on average (7% of the gap). That missed our marks, but beat predicting no change between like cases. Against 24 measured levels of transition metals placed likewise, HSE06 was 0.18 eV off on average (13% of the gap). That passed our check. Against 9 measured levels in insulators, which are less surely assigned, HSE06 gave a value for 7, and was 0.54 eV off on average (8% of the insulator's calculated gap), mostly too low. That missed our marks, but beat predicting no change between like cases. Against 36 measured valence offsets at insulators, HSE06 was 0.73 eV off on average (36% of their size), mostly too low. That missed our marks, but beat predicting no change between like cases. HSE06's isotropic hyperfine couplings were a median of 22% from 9 measured ones. That missed our marks, but beat predicting no change between like cases. This stack's HSE06 barrier for holes from GaN into amorphous SiO₂, at its (0001) face, is 1.16 eV (53%) under the median of 4 laboratories' measurements, which span 1.4 eV. This stack's HSE06 barrier for holes from GaN into amorphous SiO₂, at its (000-1) face, is 1.60 eV (60%) under the median of 2 laboratories' measurements, which span 1.1 eV. This stack's HSE06 barrier for electrons from GaN into amorphous SiO₂, at its (0001) face, is 0.31 eV (11%) over one laboratory's measurement. This stack's HSE06 barrier for electrons from GaN into amorphous SiO₂, at its (000-1) face, is 1.10 eV (52%) over one laboratory's measurement. A 4×4 k-mesh moved r²SCAN's formation energies of seven defects by up to 0.03 eV (about 1%) in a stack on Si that is 12 Å wide, and a Si vacancy's by 0.18 eV (about 5%) in one of 11 Å. The search for forms had one round unless the method says two, and it can miss a lower one, above all in a glass. After one round, a harder search put some charge over 0.1 eV lower in r²SCAN in 18 of 70 random defects, by 0.55 eV on average (19% of those formation energies) and up to 1.3. After two, a third round did so in 8 of 50 others, by 0.47 eV on average (23% of those formation energies) and up to 1.0. A state with fewer than two unpaired electrons had our DFT code's light search for lower electronic states, and its standard one lowered none of 180 such states. In 139 defects, VASP's r²SCAN levels on the same structures differed by 0.02 eV on average (0.8% of the first layer's HSE06 gap). In 73 cases drawn at random, a wider search from another seed found a passivated form over 0.1 eV lower in r²SCAN for 21, by up to 3.44 eV (74% of its binding energy). In 69 cases, VASP's r²SCAN binding energy on the same structures differed by 0.03 eV on average (0.5%).", "notes": ["The stack was built round an H atom at this site, so a larger passivant may have less room than one that was there as the insulator grew.", "In each charge the search preferred forms in which the passivant stays as a cap on that atom. One with other bonds can be lower.", "In HSE06's charge −1 the passivant has left the defect's own atoms, and bonds to Ga18 and Si209.", "In HSE06's charge −2 the passivant has left the defect's own atoms, and bonds to Si209.", "The lone interstitial: In HSE06's charge −1 it brings the new bonds Ga53–F267, Ga56–F267 and Ga58–F267. Charge +4 and +3 is lower in part of the gap, with holes in a new bond between two of the stack's anions beside the F.", "Where a charge has rebonded, that goes into its binding and reaction energies too.", "With the passivant: In HSE06's charge −1 and −2 every held start rebonded, so that the defect left the site at which it was made, or spread into the glass. A level to a charge that stayed includes that rearrangement, which needn't be undone when the carrier returns."], "conventions": "Edges, levels and orbitals count from each functional's own valence edge of GaN, where that layer comes nearest to the bare defect, though a lone interstitial inside that layer counts from the edge at its own place. A built-in field makes that edge vary with depth, which moves any energy that changes the charge. A binding energy is what it takes to remove the passivant, and a reaction energy is negative where passivation gives energy off. An energy at an edge or at mid-gap has the Fermi level there in GaN, and each defect in its lowest held charge. Atoms keep their numbers in the clean stack, added ones follow those, and z runs across the layers. Each near atom is at its periodic image nearest the defect, so a bond may cross the cell's edge. An IAO charge is an atom's charge in our DFT code's intrinsic atomic orbitals.", "band_edges_eV": {"HSE06": {"GaN": {"valence": 0.0, "conduction": 3.21}, "amorphous SiO₂": {"valence": -1.06, "conduction": 6.41}}, "HISS": {"GaN": {"valence": 0.0, "conduction": 4.06}, "amorphous SiO₂": {"valence": -1.29, "conduction": 7.25}}, "TASK": {"GaN": {"valence": 0.0, "conduction": 3.11}, "amorphous SiO₂": {"valence": -0.89, "conduction": 7.6}}, "r²SCAN": {"GaN": {"valence": 0.0, "conduction": 2.36}, "amorphous SiO₂": {"valence": -0.76, "conduction": 5.6}}, "G₀W₀ from HSE06, in the bulk crystal, on HSE06's scale, with no like correction to the defect's levels": {"known_error": "G₀W₀'s edges aren't shown to be better than the hybrids'. It has no vertex terms or vibrations, its gap of Si is 1.41 eV, or 26% over the 1.12 measured at room temperature, and a start from r²SCAN made seven crystals' gaps 6 to 15% narrower.", "GaN": {"valence": -0.8, "conduction": 3.11}}}, "binding_energy_eV": {"against a free F atom": {"with both in charge 0": {"HSE06": 2.22, "HISS": 2.13, "r²SCAN": 2.32}, "with both in charge −1": {"HSE06": 1.74, "HISS": 1.82, "r²SCAN": 2.12}, "at the valence edge": {"HSE06": 2.22, "HISS": 2.13, "r²SCAN": 2.32}, "at mid-gap": {"HSE06": 2.22, "HISS": 2.13, "r²SCAN": 2.23}, "at the conduction edge": {"HSE06": 2.71, "HISS": 3.22, "r²SCAN": 2.76}}, "against interstitial F, as found at one place 4.9 Å into the GaN": {"at the valence edge, with that as the fluoride ion": {"HSE06": 3.53, "r²SCAN": 2.67}, "at mid-gap, with that as the fluoride ion": {"HSE06": 1.92, "r²SCAN": 1.4}, "at the conduction edge, with that as the fluoride ion": {"HSE06": 0.8, "r²SCAN": 0.74}, "at the valence edge, with that in its lowest charge, which in HSE06 is +4": {"HSE06": -0.25, "r²SCAN": 1.2}}}, "reaction_energy_at_mid-gap_eV": {"exchanging atoms with F₂ molecules": {"HSE06": -1.45, "HISS": -1.48, "r²SCAN": -1.38}, "from HF, giving off 1/2 H₂": {"HSE06": 1.46, "HISS": 1.56, "r²SCAN": 1.44}}, "effect on the gap of GaN": {"bare, it has a deep level in the gap; with the passivant, it has a deep level in the gap, with a charge that has rebonded": ["HSE06", "HISS", "TASK", "r²SCAN"]}, "lowest_held_charges_as_the_Fermi_level_rises_through_that_gap": {"bare": {"HSE06": ["0", "−1"], "HISS": ["0", "−1"], "TASK": ["0", "−1"], "r²SCAN": ["0", "−1"]}, "passivated": {"HSE06": ["0", "−1", "−2"], "HISS": ["0", "−1", "−2"], "TASK": ["0", "−1", "−2"], "r²SCAN": ["0", "−1", "−2"]}}, "charge_transition_levels_eV": {"bare": {"0/−1": {"HSE06": 1.61, "HISS": 2.05, "TASK": 1.08, "r²SCAN": 1.09}}, "passivated": {"0/−1": {"HSE06": 2.1, "HISS": 2.36, "TASK": 1.18, "r²SCAN": 1.29}, "−1/−2": {"HSE06": 2.24, "HISS": 2.66, "TASK": 1.73, "r²SCAN": 1.73}}}, "agreement_of_the_functionals": {"spread_of_the_binding_energy_at_mid-gap": "0.10 eV, or 5% of HSE06's binding energy", "all_give_the_reaction_with_the_elements_one_sign": true}, "bare_at_mid-gap_in_HSE06": [{"charge": "0", "net_spin_moment_mu_B": 1, "atoms": [{"atom": "N2", "bonds_angstrom": {"Ga18": 1.905, "Ga16": 1.912, "Ga28": 1.915}, "bond_angles_degrees": [115.4, 115.9, 117.7], "iao_charge": -0.57, "iao_charge_in_the_clean_stack": -0.83}], "largest_move_of_a_host_atom_angstrom": {"within 5 Å": 0.21, "beyond": 0.01}, "hirshfeld_spins": {"N2": 0.76}, "hyperfine_couplings_MHz": [{"atom": "N2", "isotope": "N-14", "isotropic": 36.4, "principal_values": [-3.3, -3.3, 115.8]}, {"atom": "Ga18", "isotope": "Ga-69", "isotropic": -111.0, "principal_values": [-113.1, -111.7, -108.4]}, {"atom": "Ga28", "isotope": "Ga-69", "isotropic": -102.8, "principal_values": [-104.4, -103.4, -100.6]}, {"atom": "N43", "isotope": "N-14", "isotropic": 6.4, "principal_values": [3.8, 3.9, 11.7]}], "localised_orbitals": [{"eV": 2.15, "spin": "down", "filling": 0.0, "share_on_the_near_atoms": 0.93, "largest_shares": {"N2": 0.69}}], "included_correction_for_periodic_images_eV": 0.0}], "passivated_in_HSE06": [{"charge": "0", "net_spin_moment_mu_B": 0, "atoms": [{"atom": "F267", "bonds_angstrom": {"N2": 1.422}, "iao_charge": -0.18}, {"atom": "N2", "bonds_angstrom": {"F267": 1.422, "Ga18": 1.938, "Ga28": 1.952, "Ga16": 1.952}, "bond_angles_degrees": [102.3, 105.0, 105.8, 112.9, 113.8, 115.5], "iao_charge": -0.41, "iao_charge_in_the_clean_stack": -0.83}], "new_bonds_angstrom": {"N2–F267": 1.42}, "largest_move_of_a_host_atom_angstrom": {"within 5 Å": 0.3, "beyond": 0.13}, "included_correction_for_periodic_images_eV": 0.0, "near_atoms_angstrom": {"F267": [0.04, -0.01, -0.71], "N2": [-0.04, 0.01, 0.71], "Ga18": [1.76, 0.54, 1.21], "Ga28": [-1.44, 1.3, 1.12], "Ga16": [-0.49, -1.81, 1.25], "O167": [-0.44, -2.17, -1.91], "O162": [0.83, 2.06, -2.03], "N5": [2.16, 2.25, 0.41], "N1": [0.82, -2.99, 0.54], "N3": [-0.92, 3.0, 0.43], "O163": [-1.99, 1.54, -1.94], "Si205": [0.8, -2.87, -1.24], "N9": [-2.21, -2.27, 0.6], "Ga161": [-0.75, 2.78, -1.54], "O213": [2.15, -2.02, -1.5], "N43": [-1.39, 1.26, 3.06], "N33": [1.72, 0.51, 3.12], "N31": [-0.47, -1.8, 3.16], "Ga47": [-0.05, 0.0, 3.73]}}, {"charge": "−1", "net_spin_moment_mu_B": 1, "atoms": [{"atom": "F267", "bonds_angstrom": {"Si209": 1.78, "Ga18": 2.142}, "bond_angles_degrees": [100.0], "iao_charge": -0.53}, {"atom": "N2", "bonds_angstrom": {"Ga16": 1.896, "Ga28": 1.902, "Ga18": 1.907}, "bond_angles_degrees": [116.6, 117.9, 119.0], "iao_charge": -0.57, "iao_charge_in_the_clean_stack": -0.83}], "new_bonds_angstrom": {"Ga18–F267": 2.14, "Si209–F267": 1.78}, "largest_move_of_a_host_atom_angstrom": {"within 5 Å": 0.55, "beyond": 0.07}, "hirshfeld_spins": {"N2": 0.76}, "hyperfine_couplings_MHz": [{"atom": "N2", "isotope": "N-14", "isotropic": 35.4, "principal_values": [-4.8, -4.8, 115.8]}, {"atom": "Ga28", "isotope": "Ga-69", "isotropic": -103.4, "principal_values": [-105.5, -104.1, -100.6]}, {"atom": "Ga16", "isotope": "Ga-69", "isotropic": -101.7, "principal_values": [-104.1, -102.9, -98.1]}, {"atom": "F267", "isotope": "F-19", "isotropic": 28.8, "principal_values": [1.1, 1.9, 83.5]}], "localised_orbitals": [{"eV": 2.88, "spin": "down", "filling": 0.0, "share_on_the_near_atoms": 0.9, "largest_shares": {"N2": 0.69}}], "included_correction_for_periodic_images_eV": 0.14}, {"charge": "−2", "net_spin_moment_mu_B": 0, "atoms": [{"atom": "F267", "bonds_angstrom": {"Si209": 1.729}, "iao_charge": -0.54}, {"atom": "N2", "bonds_angstrom": {"Ga16": 1.819, "Ga28": 1.825, "Ga18": 1.832}, "bond_angles_degrees": [116.2, 117.6, 118.1], "iao_charge": -0.94, "iao_charge_in_the_clean_stack": -0.83}, {"atom": "Ga136", "bonds_angstrom": {"N129": 1.872, "N122": 1.902, "N121": 1.904}, "bond_angles_degrees": [113.8, 117.4, 119.1], "iao_charge": 0.96, "iao_charge_in_the_clean_stack": 0.96}, {"atom": "O153", "bonds_angstrom": {"Si185": 1.628, "Ga150": 1.857}, "bond_angles_degrees": [115.7], "iao_charge": -0.86, "iao_charge_in_the_clean_stack": -0.81}], "new_bonds_angstrom": {"Si209–F267": 1.73}, "broken_bonds_angstrom": {"Ga136–O153": 2.83}, "largest_move_of_a_host_atom_angstrom": {"within 5 Å": 0.55, "beyond": 0.46}, "localised_orbitals": [{"eV": 1.79, "spin": "both", "filling": 1.0, "share_on_the_near_atoms": 0.89, "largest_shares": {"N2": 0.64}}], "included_correction_for_periodic_images_eV": 0.52}], "charges_tried_and_not_held_with_the_passivant": {"r²SCAN": {"+4": "a hole lay in the stack's own filled states, wholly or in part", "+3": "the charge or a change of bonds went elsewhere in the stack", "+2": "a hole lay in the stack's own filled states, wholly or in part", "+1": "a hole lay in the stack's own filled states, wholly or in part"}}, "run_times": ["r²SCAN relaxation in our DFT code, 42 runs (265 to 267 atoms): 59 to 3,384 s each on 16 vCPUs (AMD EPYC, AMD EPYC 9755, Intel Xeon, Intel Xeon Platinum 8259CL).", "search of the defect's forms with the learned potential PET-MAD, 5 runs (265 to 267 atoms): 164 to 379 s each on 16 vCPUs (AMD EPYC, Intel Xeon).", "r²SCAN single point with a search for lower states in our DFT code, 12 runs (265 to 267 atoms): 203 to 1,254 s each on 16 vCPUs (AMD EPYC, Intel Xeon).", "r²SCAN rough single points on the proposed forms in our DFT code, 7 runs (265 to 267 atoms): 109 to 247 s each on 16 vCPUs (AMD EPYC 9755, AMD EPYC 9R45, Intel Xeon, Intel Xeon 6975P-C).", "HSE06 relaxation in our DFT code, 6 runs (265 to 267 atoms): 319 to 1,102 s each on 16 vCPUs (AMD EPYC, Intel Xeon).", "HSE06 single point with a search for lower states in our DFT code (266 atoms): 41 s on one H200.", "HSE06 relaxation in our DFT code, 8 runs (265 to 267 atoms): 374 to 1,302 s each on 32 vCPUs (AMD EPYC, Intel Xeon).", "HSE06 single point with a search for lower states in our DFT code, 9 runs (265 to 267 atoms): 670 to 5,509 s each on 32 vCPUs (AMD EPYC, Intel Xeon).", "HISS single point with a search for lower states in our DFT code, 2 runs (265 atoms): 1,106 to 1,654 s each on 32 vCPUs (AMD EPYC, Intel Xeon).", "HISS single point with a search for lower states in our DFT code (266 atoms): 93 s on one H200.", "TASK single point with a search for lower states in our DFT code, 4 runs (265 to 266 atoms): 13 to 21 s each on one H100.", "TASK single point with a search for lower states in our DFT code, 2 runs (265 to 266 atoms): 142 to 270 s each on 16 vCPUs (AMD EPYC).", "r²SCAN relaxation in our DFT code, 11 runs (266 atoms): 11 to 53 s each on one H100.", "relaxations with a learned potential, and not DFT, 15 runs (266 to 267 atoms): 5 to 19 s each on one shared H100.", "r²SCAN single point with a search for lower states in our DFT code, 3 runs (266 atoms): 16 to 17 s each on one H100.", "HSE06 relaxation in our DFT code, 3 runs (266 atoms): 18 to 33 s each on one H100.", "HSE06 single point with a search for lower states in our DFT code, 3 runs (266 atoms): 46 to 54 s each on one H100.", "HISS single point with a search for lower states in our DFT code, 3 runs (266 atoms): 60 to 88 s each on one H100."]}